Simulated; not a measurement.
{"formula": "MoOF2", "space_group": "Immm", "property": "magnetic moments under pressure", "method": {"name": "r²SCAN+U+rVV10 (U = 2.7 eV on Mo), from cells of slightly less and more volume with the shape and atoms relaxed, at 0 K", "program": "dft", "known_error": "In our tests of r²SCAN on three strongly magnetic metals, the net moment's fall with pressure was within 12% of the measured one in two of them, but three times too small in YFe₂, and in 29 crystals whose d ln m/d ln V was 1 or more, another meta-GGA found no magnetic order in half, and typically differed by a factor of two in the rest."}, "notes": ["Its molecules, chains or layers are only weakly bound to one another, so the modulus, and any slope per GPa, is rough.", "The remaining notes are on the crystal's structure and ground state.", "r²SCAN+U+rVV10 can choose the wrong magnetic order, or give one to a crystal that really has none."], "caution": "The crystal's structure or ground state is in some doubt; see the notes after the results.", "values": {"log_moment_slope_with_log_volume": 0.1, "hydrostatic_bulk_modulus_GPa": 45.8}, "structure": {"cell": {"a": 3.274, "b": 3.778, "c": 8.376}, "sites": [["Mo", "2a", 0, 0, 0], ["O", "2d", 0.5, 0, 0.5], ["F", "4j", 0.5, 0, 0.1511]], "relaxed_in": "r²SCAN+U+rVV10 (U = 2.7 eV on Mo)", "starting_structure": "a calculated one from the Open Quantum Materials Database"}, "ground_state": {"method": "r²SCAN+U+rVV10", "program": "dft", "energy_above_hull_meV_per_atom": 86, "magnetic_order": "antiferromagnetic", "kind_of_order_is_decided_in_this_method": false}, "notes_on_the_results": {"notes": ["With 2% less and more volume (steps of 0.02 in ln V), and the shape and atoms relaxed, in the same magnetic order, the pressure changes by +1.02 and −0.81 GPa, which is a bulk modulus of 45.8 GPa. Each 1% of volume changes a by 0.11%, b by 0.07% and c by 0.83%.", "The integral of the spin density's size, which is 0.61 μB per atom, changes by −0.21% when squeezed and by +0.20% when stretched, so d ln m/d ln V is 0.10.", "The remaining notes are on the crystal's structure and ground state.", "The crystal's relaxation began in space group C2/m with 8 atoms in the primitive cell, and ended within 0.03 Å of the higher symmetry of space group Immm.", "Another structure of this formula, one from our own calculations in space group Pbam, lies 7 meV per atom below the crystal.", "The magnetic order is undecided, since the states that were compared may fill their orbitals differently.", "A U works against bonds between atoms of Mo or W, and favours moments in their place. In this crystal, atoms of Mo or W have moments, and their polyhedra share edges or faces. Not all such neighbours really bond. But if these do, their moments, their couplings and the gap may be false, and a form with shorter bonds may be more stable. An oxide may also seem much more stable than it is: of 36 with such moments, the U lowered the energy above the hull in 28, and by over 100 meV per atom in 11.", "The crystal comes out as a metal with its U, which suits insulators: a U favours moments, and an order of charges or orbitals that would open a gap can be missed."]}, "run_times": {"this_property": ["r²SCAN+U+rVV10 relaxation in a fixed cell, 7 runs (16 atoms, 432 k-points, spin-polarised): from 22 s (1 step) to 1.7 min (4 steps) on 16 vCPUs, summing to 7.0 min."]}}